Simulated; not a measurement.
{"formula": "C18H13AuFP", "space_group": "P-1", "property": "Bader charges", "method": {"name": "r²SCAN+rVV10, with Bader's analysis of the density", "program": "our DFT code", "known_error": "In our tests on over 100 crystals, our DFT code's and VASP's mean charges of an element differed by 0.01 e in the median, and by about 0.3 e at most, in perchlorates, where our DFT code's match a calculation with all the electrons."}, "notes": ["Sites are numbered by element in the order of the structure's list, and are given only where an element's atoms differ by 0.05 e or more.", "A Bader charge is not an oxidation state: in a salt it's usually smaller, and in an alloy it also counts how the atoms share the space.", "Our own script averages the atoms' charges, and gives any maximum of the density on a bond between two like atoms of a non-metal or metalloid to those atoms.", "The values leave out spin–orbit coupling.", "The remaining notes are on the crystal's structure and ground state.", "In a crystal of molecules, the gap in r²SCAN+rVV10 was typically 35 to 45% narrower than by G₀W₀ in our tests."], "caution": "The crystal's structure or ground state is in some doubt; see the notes after the results.", "values": {"mean_charges_e": {"Au": 0.01, "C": -0.12, "P": 1.96, "H": 0.07, "F": -0.7}, "charges_of_unlike_sites_e": {"C1": 0.43, "C2": -0.08, "C3": 0.0, "C4": -0.04, "C5": -0.03, "C6": -0.67, "C7": -0.02, "C8": -0.03, "C9": -0.66, "C10": -0.03, "C11": -0.05, "C12": -0.04, "C13": -0.04, "C14": -0.03, "C15": -0.05, "C16": -0.05, "C17": -0.05, "C18": -0.67}, "mean_basin_volumes_Å3": {"Au": 30.4, "C": 11.5, "P": 10.0, "H": 6.4, "F": 15.1}}, "structure": {"cell": {"a": 9.147, "b": 9.649, "c": 10.041, "alpha": 87.78, "beta": 79.12, "gamma": 55.77}, "sites": [["Au", "2i", 0.1457, 0.3788, 0.0653], ["C", "2i", 0.0473, 0.3394, 0.3636], ["C", "2i", 0.0186, 0.5701, 0.7465], ["C", "2i", 0.0577, 0.6552, 0.5151], ["C", "2i", 0.122, 0.8116, 0.1807], ["C", "2i", 0.1389, 0.9421, 0.206], ["C", "2i", 0.2085, 0.4588, 0.7236], ["C", "2i", 0.2442, 0.5486, 0.4989], ["C", "2i", 0.3269, 0.0938, 0.6481], ["C", "2i", 0.3367, 0.118, 0.7814], ["C", "2i", 0.3348, 0.9529, 0.6082], ["C", "2i", 0.2751, 0.6471, 0.1545], ["C", "2i", 0.3583, -0.0021, 0.8727], ["C", "2i", 0.3552, 0.8342, 0.6999], ["C", "2i", 0.3688, 0.8561, 0.8321], ["C", "2i", 0.3198, 0.4488, 0.6022], ["C", "2i", 0.3085, 0.9091, 0.2035], ["C", "2i", 0.4445, 0.614, 0.1503], ["C", "2i", 0.4623, 0.7451, 0.1742], ["P", "2i", 0.3108, 0.3058, 0.8458], ["H", "2i", -0.0051, 0.732, 0.4352], ["H", "2i", -0.0097, 0.8373, 0.1813], ["H", "2i", 0.0204, 0.0704, 0.227], ["H", "2i", 0.2616, 0.5445, 0.1368], ["H", "2i", 0.3229, 0.9376, 0.5051], ["H", "2i", 0.31, 0.1853, 0.5757], ["H", "2i", 0.3623, 0.0178, 0.9771], ["H", "2i", 0.3581, 0.726, 0.6688], ["H", "2i", 0.3838, 0.7657, 0.9054], ["H", "2i", 0.3292, 0.5412, 0.4045], ["H", "2i", 0.3207, 1.0115, 0.2228], ["H", "2i", 0.4652, 0.3619, 0.5881], ["H", "2i", 0.436, 0.5137, 0.8722], ["F", "2i", 0.2294, 0.2362, 0.3529]], "relaxed_in": "r²SCAN+rVV10", "starting_structure": "a measured one from the Crystallography Open Database"}, "ground_state": {"method": "r²SCAN+rVV10", "program": "our DFT code", "energy_above_hull_meV_per_atom": 217, "magnetic_order": "none"}, "notes_on_the_results": {"notes": ["The basins leave out 4% of the cell, where the density is under 0.001 electrons per bohr³.", "The remaining notes are on the crystal's structure and ground state.", "The crystal's relaxation moved far from the starting structure."]}, "run_times": {"this_property": ["Our DFT code, r²SCAN+rVV10 single point with Bader charges (68 atoms, 60 k-points): 46 s on 16 vCPUs (Intel Xeon)."]}}